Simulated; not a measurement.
{"formula": "K2PbNpO6", "space_group": "Fm-3m", "property": "magnetic ground state among collinear orders", "method": {"name": "r²SCAN", "program": "dft", "known_error": "On compounds of Ce, Yb and the actinides in our tests, it told rightly whether a magnet has a net moment or is an antiferromagnet in 29 of 41, and gave moments to 30 of 43 that have no magnetic order."}, "notes": ["The moments are spins alone, and a site's is that within a sphere whose radius is about 0.4 of its atom's shortest bond.", "The values with spin–orbit coupling rest on a further run, with no atom moved and the spins started along c. All the others leave it out. A small change in an actinide's spin doesn't show that the coupling matters little.", "A partly filled 5f shell has several states in r²SCAN, and a calculation can end in one that is up to 0.1 eV per atom above the lowest, with another gap and another ranking of the magnetic orders.", "The moments on neptunium are the spins alone, without the orbital moment, which opposes the spin and is usually as large or larger. The real moments on neptunium, and their order, may be quite different, or they may vanish.", "r²SCAN puts the filled 5f levels of neptunium too high and the empty ones too low, so the real gap may be much wider than r²SCAN's, as it was by 1.5 to 2 eV in our tests of three dioxides.", "With spin–orbit coupling a gap in r²SCAN is usually too narrow, so it needn't be nearer the real one than the gap without."], "caution": "Some of these results are doubtful; see the notes after them.", "values": {"magnetic_order": "antiferromagnetic", "kind_of_order_is_decided_in_this_method": true, "net_moment_μB_per_formula_unit": 0.0, "site_moments_μB": {"Np": [1.01, -1.01]}, "with_spin_orbit": {"sizes_of_spin_moments_μB": {"Np": 0.95}}, "without_it_on_the_same_k_points": {"sizes_of_spin_moments_μB": {"Np": 1.01}}, "list_of_orders": [{"order": "the ground state's order (spins opposed in 2/3 of the Np–Np pairs at 5.97 Å)", "energy_meV_per_magnetic_atom": -8.0}, {"order": "spins opposed in half of the Np–Np pairs at 5.97 Å", "energy_meV_per_magnetic_atom": -4.9}, {"order": "parallel spins", "energy_meV_per_magnetic_atom": 0}, {"order": "no moments", "energy_meV_per_magnetic_atom": 671}]}, "structure": {"cell": {"a": 8.445}, "sites": [["K", "8c", 0.25, 0.25, 0.25], ["Pb", "4a", 0, 0, 0], ["Np", "4b", 0.5, 0.5, 0.5], ["O", "24e", 0.2569, 0, 0]], "relaxed_in": "r²SCAN", "starting_structure": "a calculated one from the Alexandria database"}, "ground_state": {"method": "r²SCAN", "program": "dft", "energy_above_hull_meV_per_atom": 4}, "notes_on_the_results": {"notes": ["By their coarse meshes of k-points, the list's energies can be several meV off.", "Spins are opposed in 2/3 of the Np–Np pairs at 5.97 Å and in none at 8.44 Å. The spins form alternating (100) layers, 4.2 Å apart.", "This is the lowest state found from four collinear starts. The list's distances and energies, per Np, are from rougher runs with fewer k-points, on the structure relaxed from parallel spins. With the full k-points, and relaxed only where that promised a gain, this state lies 7.9 meV per Np below parallel spins. Relaxing this order promised next to no gain, so its structure is the one to which the parallel start relaxed. In the list, the state at +671 is a metal."]}}